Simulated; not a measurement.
{"formula": "Ca2AgAuBi2", "space_group": "Pm", "property": "plasma frequency and Fermi velocity", "method": {"name": "r²SCAN+rVV10", "program": "The DFT code and BoltzTraP2 26.3.1", "known_error": "In our tests on 28 metals, its plasma frequencies missed the measured ones by 13% in the median and were mostly too high, most of all in the magnets Fe and FeSn, at 1.7 and 2.6 times the measured."}, "notes": ["BoltzTraP2 interpolated the bands from 13780 irreducible k-points. The sums over the Fermi surface are at 300 K, without spin–orbit coupling. The plasma frequency is Drude's, unscreened. All electrons are taken to have one mean free path λ, which isn't calculated. Correlations that make electrons heavier are left out."], "caution": "Some of these results are doubtful; see the notes after them.", "values": {"plasma_frequency_eV": 0.74, "rms_fermi_velocity_1e5_m_per_s": 3.74, "resistivity_times_mean_free_path_1e-16_ohm_m2": 360, "lowest_plasma_frequency_eV": 0.68, "highest_plasma_frequency_eV": 0.77, "resistivity_times_mean_free_path_along_best_axis_1e-16_ohm_m2": 335, "resistivity_times_mean_free_path_along_worst_axis_1e-16_ohm_m2": 413}, "structure": {"cell": {"a": 8.425, "b": 4.862, "c": 16.125, "beta": 100.03}, "sites": [["Ca", "1a", 0, 0, 0], ["Ca", "1a", 0.2477, 0, 0.7498], ["Ca", "1a", 0.4959, 0, 0.4986], ["Ca", "1a", 0.7493, 0, 0.2499], ["Ca", "1b", 0.0051, 0.5, 0.5028], ["Ca", "1b", 0.2524, 0.5, 0.252], ["Ca", "1b", 0.5013, 0.5, 0.9994], ["Ca", "1b", 0.7543, 0.5, 0.7513], ["Ag", "1a", 0.0636, 0, 0.1881], ["Ag", "1a", 0.563, 0, 0.6878], ["Ag", "1a", 0.8134, 0, 0.4387], ["Ag", "1b", 0.5625, 0.5, 0.1873], ["Au", "1a", 0.3121, 0, 0.9365], ["Au", "1b", 0.0639, 0.5, 0.6892], ["Au", "1b", 0.3121, 0.5, 0.4381], ["Au", "1b", 0.8138, 0.5, 0.9371], ["Bi", "1a", 0.1236, 0, 0.3752], ["Bi", "1a", 0.3753, 0, 0.1254], ["Bi", "1a", 0.6252, 0, 0.8749], ["Bi", "1a", 0.8744, 0, 0.6255], ["Bi", "1b", 0.1264, 0.5, 0.8759], ["Bi", "1b", 0.3775, 0.5, 0.6263], ["Bi", "1b", 0.6273, 0.5, 0.3756], ["Bi", "1b", 0.8762, 0.5, 0.126]], "relaxed_in": "r²SCAN+rVV10", "starting_structure": "a calculated one from the Open Quantum Materials Database"}, "ground_state": {"method": "r²SCAN+rVV10", "program": "dft", "energy_above_hull_meV_per_atom": 18, "magnetic_order": "none"}, "notes_on_the_results": {"notes": ["The plasma frequency is 0.77 eV along b, 0.76 at 2° from a and 0.68 at 2° from the normal to the ab plane, with a root mean square of 0.74. On their own k-mesh, these sums have 0.040 states per eV and atom at the Fermi level.", "The resistivity times λ is 335 × 10⁻¹⁶ Ω m² along b, 341 at 5° from a and 413 at 5° from the normal to the ab plane, with a harmonic mean of 360.", "In this method it has few carriers, whose number rests on a slight overlap of the bands, so these figures are only rough.", "The remaining notes are on the crystal's structure and ground state.", "The ground state's bands, in r²SCAN+rVV10, touch or overlap only slightly, and that functional can close a real gap.", "Spin–orbit coupling takes the ground state's density of states at the Fermi level from 0.03 to 0.08 per eV per atom."]}, "run_times": {"this_property": ["r²SCAN+rVV10 single point with band energies, 43 runs (24 atoms, 64 k-points): from 74 s (bands at 39 k-points) to 16 min (bands at 642 k-points) on 16 vCPUs, summing to 4.3 h.", "BoltzTraP2, band interpolation and Boltzmann transport, 5 runs (24 atoms): from 2 s (9 bands, 39 irreducible k-points) to 17 s (10 bands, 1,780 irreducible k-points) on 4 vCPUs (AMD EPYC), summing to 31 s.", "BoltzTraP2, band interpolation and Boltzmann transport, 2 runs (24 atoms, 10 bands): 67 s (5,130 irreducible k-points) and 9.6 min (13,780 irreducible k-points) on 32 vCPUs.", "Together these used 75 vCPU-hours."]}}